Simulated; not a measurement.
{"formula": "La2Rh3PdSn2", "space_group": "P3m1", "property": "plasma frequency and Fermi velocity", "method": {"name": "r²SCAN", "program": "The DFT code and BoltzTraP2 26.3.1", "known_error": "In our tests on 28 metals, its plasma frequencies missed the measured ones by 13% in the median and were mostly too high, most of all in the magnets Fe and FeSn, at 1.7 and 2.6 times the measured."}, "notes": ["BoltzTraP2 interpolated the bands from 396 irreducible k-points. The sums over the Fermi surface are at 300 K, without spin–orbit coupling. The plasma frequency is Drude's, unscreened. All electrons are taken to have one mean free path λ, which isn't calculated. Correlations that make electrons heavier are left out."], "values": {"plasma_frequency_eV": 4.18, "rms_fermi_velocity_1e5_m_per_s": 5.23, "resistivity_times_mean_free_path_1e-16_ohm_m2": 15.6, "lowest_plasma_frequency_eV": 3.17, "highest_plasma_frequency_eV": 4.61, "resistivity_times_mean_free_path_along_best_axis_1e-16_ohm_m2": 13.5, "resistivity_times_mean_free_path_along_worst_axis_1e-16_ohm_m2": 23.2}, "structure": {"cell": {"a": 4.548, "c": 9.57}, "sites": [["La", "1a", 0, 0, 0], ["La", "1b", "1/3", "2/3", 0.488], ["Rh", "1a", 0, 0, 0.3119], ["Rh", "1a", 0, 0, 0.6763], ["Rh", "1b", "1/3", "2/3", 0.1698], ["Pd", "1b", "1/3", "2/3", 0.8168], ["Sn", "1c", "2/3", "1/3", 0.2415], ["Sn", "1c", "2/3", "1/3", 0.7331]], "relaxed_in": "r²SCAN", "starting_structure": "a calculated one from the Open Quantum Materials Database"}, "ground_state": {"method": "r²SCAN", "program": "dft", "energy_above_hull_meV_per_atom": 38, "magnetic_order": "none"}, "notes_on_the_results": {"notes": ["The plasma frequency is 4.61 eV in the ab plane and 3.17 along c, with a root mean square of 4.18. On their own k-mesh, these sums have 0.52 states per eV and atom at the Fermi level.", "The resistivity times λ is 13.5 × 10⁻¹⁶ Ω m² in the ab plane and 23.2 along c, with a harmonic mean of 15.6."]}, "run_times": {"this_property": ["r²SCAN single point with band energies (8 atoms, 300 k-points, bands at 58 k-points): 25 s on 4 vCPUs (AMD EPYC).", "r²SCAN single point with band energies, 4 runs (8 atoms, 300 k-points): from 11 s (bands at 165 k-points) to 25 s (bands at 320 k-points) on 16 vCPUs (AMD EPYC), summing to 79 s.", "BoltzTraP2, band interpolation and Boltzmann transport, 3 runs (8 atoms, 5 bands): from 7 s (58 irreducible k-points) to 8 s (396 irreducible k-points) on 4 vCPUs (AMD EPYC), summing to 22 s.", "Together these used 24 vCPU-minutes."]}}